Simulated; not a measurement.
{"formula": "CuHP2O6", "space_group": "C2/c", "property": "one free layer's structure and bands, and the energy to peel it off the crystal", "method": {"name": "r²SCAN+rVV10, with HSE06 for the gap that is marked so", "program": "dft", "known_error": "In our tests its exfoliation energies lay within the wide scatter of measurements for three crystals and 35% under the one measurement for a fourth, the gaps of 11 monolayers were on average a fifth narrower than tunnelling spectra give on a substrate (which itself narrows them), and the ionisation energies of three dichalcogenides were within 0.15 eV of the usual values on a substrate, so that with the narrow gaps their affinities came out 0.4 to 0.6 eV too large, while wide-gap BN's ionisation energy was 1.5 eV too small. Those tests were all without HSE06."}, "notes": ["Here k is in the reciprocal vectors of the layer's cell.", "The layer's values leave out spin–orbit coupling.", "The layer was relaxed with about 14 Å of vacuum between its images, keeping its symmetry, and wasn't tested for distortions or unstable vibrations. Its cell is converged to about 0.3% by its stress, with any steps made between relaxations in fixed cells.", "The space group and the ground state are the bulk crystal's, as are the sizes of the errors in the later notes, though their warnings about the method hold for the layer too.", "The remaining notes are on the crystal's structure and ground state.", "r²SCAN binds monovalent Cu in oxides too weakly against divalent Cu and the metal, by about 0.1 eV for each Cu atom in our test against measurement. So it makes Cu₂O unstable against CuO and Cu, though the real one is stable.", "r²SCAN+rVV10 puts Cu's and Ag's filled d levels too high, so such a compound's gap is typically 0.8 to 1.5 eV too narrow, and can close."], "caution": "Some of these results are doubtful; see the notes after them.", "structure": {"free_layer": {"layer_group_in_its_standard_setting": "p112/a", "cell": {"a": 4.549, "b": 10.315, "gamma": 99.24}, "columns": ["element", "x", "y", "height_Å"], "atoms": [["Cu", 0.75, 0.0, -0.859], ["Cu", 0.25, 0.0, 0.859], ["H", 0.25, 0.5, -1.985], ["H", 0.75, 0.5, 1.985], ["P", 0.5194, 0.6919, -0.895], ["P", 0.9806, 0.3081, -0.895], ["P", 0.0194, 0.6919, 0.895], ["P", 0.4806, 0.3081, 0.895], ["O", 0.0968, 0.3951, -2.026], ["O", 0.4032, 0.6049, -2.026], ["O", 0.5435, 0.835, -1.142], ["O", 0.9565, 0.165, -1.142], ["O", 0.6721, 0.3481, -0.436], ["O", 0.8279, 0.6519, -0.436], ["O", 0.1721, 0.3481, 0.436], ["O", 0.3279, 0.6519, 0.436], ["O", 0.0435, 0.835, 1.142], ["O", 0.4565, 0.165, 1.142], ["O", 0.5968, 0.3951, 2.026], ["O", 0.9032, 0.6049, 2.026]], "relaxed_in": "r²SCAN+rVV10"}, "bulk_crystal": {"cell": {"a": 10.563, "b": 9.921, "c": 4.59, "beta": 108.69}, "sites": [["Cu", "4e", 0, 0.0917, 0.25], ["H", "4e", 0, 0.6963, 0.25], ["P", "8f", 0.1857, 0.4106, 0.6449], ["O", "8f", 0.093, 0.2983, 0.6571], ["O", "8f", 0.1451, 0.4564, 0.2937], ["O", "8f", 0.1696, 0.1165, 0.2215]], "relaxed_in": "r²SCAN+rVV10", "starting_structure": "a calculated one from the Alexandria database"}}, "values": {"exfoliation_energy_meV_per_Å2": 19.9, "exfoliation_energy_meV_per_atom": 46, "layer_band_gap_eV": 2.92, "layer_gap_is_direct": null, "layer_least_direct_gap_eV": 2.95, "layer_least_direct_gap_at": "Γ", "layer_band_gap_hse06_eV": 4.34, "layer_ionisation_energy_eV": 6.04, "layer_electron_affinity_eV": 3.12, "layer_magnetic_order": "none", "layer_thickness_between_outermost_nuclei_Å": 4.05, "layer_strain_when_freed_percent": {"least": -2.2, "greatest": 3.1}, "layer_spacing_in_the_crystal_Å": 4.96, "shortest_contact_between_layers_Å": 2.74}, "ground_state": {"method": "r²SCAN+rVV10", "program": "dft", "energy_above_hull_meV_per_atom": 58, "magnetic_order": "none"}, "notes_on_the_results": {"notes": ["In the search for a better stacking of the layers, at least one stacking formed or broke a bond as its atoms relaxed, and is counted as it was before that.", "The layer's gap comes out indirect, with its valence top at k = (0, 0.5) and its conduction bottom at Γ, but by under 0.1 eV, too little for the method to settle.", "In HSE06, by the DFT code, at the same positions and without spin–orbit coupling, the layer's gap is 4.34 eV, direct or nearly so. The crystal's gap in HSE06 is 3.81 eV.", "The shortest contact between the crystal's layers is Cu–O, which may be partly a chemical bond, unlike those in the van der Waals crystals of our tests."]}, "run_times": {"this_property": ["r²SCAN+rVV10 single point, 6 runs (20 atoms, 90 k-points): 8 to 14 s each on 16 vCPUs (Intel Xeon), summing to 62 s.", "r²SCAN+rVV10 single point, 2 runs (20 atoms, 15 k-points, cell with vacuum): 18 to 21 s each on 4 vCPUs (Intel Xeon).", "r²SCAN+rVV10 relaxation in a fixed cell, 8 runs (20 atoms): from 8 s (15 k-points, cell with vacuum, 6 steps) to 21 s (90 k-points, 17 steps) on 16 vCPUs, summing to 2.0 min.", "r²SCAN+rVV10 single point with band energies, 2 runs (20 atoms, 15 k-points, cell with vacuum): 6 s (bands at 10 k-points) and 10 s (bands at 41 k-points) on 16 vCPUs (AMD EPYC).", "HSE06 single point with band energies (20 atoms, 10 k-points, bands at 2 k-points, cell with vacuum): 11 s on 32 vCPUs (AMD EPYC).", "HSE06 single point with band energies (20 atoms, 45 k-points, bands at 1 k-point): 17 s on 16 vCPUs (Intel Xeon).", "Together these used 65 vCPU-minutes."]}}